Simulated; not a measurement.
{"material": "amorphous Ge₅₉Ta₃₁Zr₅Te₅ oxide", "nominal_atomic_percent": {"Ge": 18.7, "O": 68.3, "Ta": 9.83, "Te": 1.58, "Zr": 1.58}, "how_its_cells_were_made": "The learned potential PET-MAD-S 1.6 cooled 6 melts of about 102 atoms (starting temperature 3800 to 4300 K) at 83 to 95 K/ps, with its pressure corrected to DFT's, to 45% of their starting temperature, and then to 300 K in a few ps. VASP, in r²SCAN+rVV10 without spin, then relaxed each glass's atoms and volume at 0 K. Springs kept the hot anions from pairing. So fast a quench leaves more disorder than a real glass has, and the composition may really crystallise or unmix.", "cell": "Number 1 of 6. One cell's values scatter about the glass's.", "atoms_in_the_cell": {"Ge": 19, "O": 69, "Ta": 10, "Te": 1, "Zr": 2}, "structure": {"method": "A learned potential's quench, last relaxed in r²SCAN+rVV10 by our DFT code.", "cubic_cell_side_angstrom": 11.245, "positions_angstrom": {"Ge": [[0.8, 4.84, 1.54], [3.23, 3.34, 8.48], [10.1, 9.86, 2.19], [1.22, 8.03, 1.43], [0.52, 10.16, 8.85], [9.31, 4.34, 2.63], [5.23, 10.25, 0.62], [10.39, 6.71, 4.09], [0.97, 9.14, 4.24], [4.8, 2.47, 5.78], [8.29, 7.43, 10.3], [7.89, 2.31, 4.72], [7.88, 10.43, 9.87], [3.78, 7.76, 10.8], [4.52, 8.89, 8.25], [10.3, 7.29, 8.19], [7.03, 10.64, 3.39], [0.39, 4.5, 7.47], [4.21, 5.09, 4.07]], "O": [[6.84, 6.9, 9.57], [6.68, 9.85, 4.95], [6.23, 8.93, 8.0], [0.36, 1.37, 3.84], [4.28, 7.19, 9.07], [4.29, 10.93, 7.97], [8.9, 3.23, 10.59], [4.8, 0.77, 5.49], [8.9, 9.01, 9.93], [8.37, 3.92, 4.23], [6.24, 7.87, 3.13], [1.4, 10.73, 10.28], [4.24, 0.22, 11.06], [11.18, 0.83, 6.91], [8.45, 4.73, 7.14], [11.06, 9.02, 0.95], [10.22, 10.98, 8.8], [3.97, 9.86, 4.49], [8.35, 1.96, 8.13], [2.06, 4.5, 7.95], [1.95, 8.86, 2.8], [1.96, 10.59, 7.9], [2.25, 0.58, 1.76], [3.66, 6.62, 4.7], [9.84, 7.65, 2.68], [10.75, 9.97, 3.79], [1.01, 6.46, 2.2], [6.61, 7.52, 5.87], [10.64, 5.02, 3.7], [9.59, 6.44, 9.59], [3.8, 3.52, 4.75], [2.48, 1.39, 6.05], [7.77, 10.73, 8.12], [4.14, 4.35, 9.61], [1.39, 3.35, 2.27], [8.91, 7.91, 7.29], [6.91, 4.26, 9.38], [0.37, 7.6, 4.94], [6.53, 2.95, 5.68], [7.41, 1.08, 3.6], [7.89, 7.59, 0.72], [8.31, 9.66, 2.53], [0.07, 2.05, 0.18], [7.97, 5.43, 2.2], [10.37, 4.69, 1.14], [4.59, 6.12, 0.09], [0.28, 8.44, 8.61], [11.11, 6.13, 7.17], [8.98, 10.29, 6.06], [2.02, 4.82, 0.17], [3.65, 9.32, 9.73], [10.58, 3.74, 8.61], [8.64, 6.7, 4.58], [3.88, 8.79, 6.63], [3.59, 5.15, 2.42], [0.44, 3.6, 5.97], [4.52, 2.89, 7.44], [5.78, 10.8, 2.19], [8.4, 0.49, 10.89], [10.33, 0.29, 1.64], [2.08, 7.68, 11.2], [9.22, 1.72, 5.66], [9.12, 2.63, 2.13], [2.68, 1.92, 9.3], [1.6, 10.24, 5.4], [6.41, 9.88, 10.61], [4.53, 8.67, 0.88], [5.75, 5.49, 7.19], [5.93, 5.25, 4.2]], "Ta": [[3.38, 10.75, 6.07], [3.07, 0.07, 9.54], [5.62, 5.56, 8.99], [9.48, 1.86, 0.42], [7.91, 7.27, 2.55], [9.3, 0.49, 7.21], [0.75, 1.8, 5.58], [7.55, 9.06, 6.65], [8.64, 3.67, 8.7], [0.82, 1.5, 1.96]], "Te": [[3.81, 4.48, 0.65]], "Zr": [[4.95, 8.15, 4.71], [7.27, 5.44, 5.65]]}}, "density": {"method": "The volume that VASP's r²SCAN+rVV10 gave after the learned potential's quench.", "known_error": "It was 4% from the measured density (root mean square) in 45 oxide glasses and dense films.", "g_per_cm3": 5.38}, "thermal_conductivity": {"method": "Calculated by the harmonic theory of Allen and Feldman, in r²SCAN+rVV10 without spin, by our plane-wave PAW DFT code. That relaxed the cell's atoms again at its volume, to 0.003 eV/Å, and found its force constants by perturbation theory, at 500 eV and Γ. They were interpolated to 4×4×4 wavevectors, with the long-ranged forces of the Born charges. A mode's diffusivity sums its couplings to the others by the heat flux, and we gave that sum's delta function a Gaussian's standard deviation of 1.1 meV, which is four spacings of the lower half of the modes. The modes have Bose–Einstein statistics, and the structure is frozen at every temperature. Anharmonicity, the long free paths of sound waves, any electrons' heat and a film's interfaces are left out.", "known_error": "It usually reads low, and it failed its check on films. For about 55 bulk oxide glasses at room temperature, it gave a median 0.8 of the measured value, and 0.65 to 1.1 for eight in ten. About a quarter of those were measured as diffusivities, which we multiplied by our own heat capacities. For 19 oxide and nitride films the median was 0.8 too, but that range was 0.5 to 1.6, and it predicted the changes between one laboratory's films no better than assuming none. In–Zn and In–Ga–Zn oxides read 0.45 to 0.75, and no oxide of Hf or Zr could be checked. Other temperatures are nearly unchecked, and the cold values can be much lower still, as Si₃N₄'s was at 100 K.", "cautions": ["Some of these results are doubtful; see the notes after them."], "at_300_k_w_per_m_k": 0.608, "along_x_y_and_z_at_300_k_w_per_m_k": [0.581, 0.687, 0.554], "by_temperature_w_per_m_k": {"100 K": 0.349, "150 K": 0.451, "200 K": 0.52, "250 K": 0.57, "300 K": 0.608, "400 K": 0.659, "500 K": 0.689, "600 K": 0.709}, "notes_on_the_results": {"cautions": ["In this cell, some interpolated modes away from Γ are imaginary, and are left out."]}}, "dielectric_response": {"method": "Perturbation theory in r²SCAN+rVV10 by our DFT code, on a shifted 2×2×2 mesh, with the ions' part from the harmonic modes at Γ. One soft mode can dominate that part in a cell.", "known_error": "These weren't themselves checked against measurements. In 356 oxide cells both constants were a median 2% above those of a method in VASP, whose static constant erred by about 25% against measured oxides. That one was 1.6 to 1.8 times too high for five of nine films with much La or Zr, and only 0.4 to 0.6 of the four highest measured constants, those of Nb₂O₅, SrTa₂O₆, LaLuO₃ and a bismuth borate.", "electronic_dielectric_constant": 3.42, "static_dielectric_constant": 12.0, "mean_born_charges_e": {"Ge": 3.66, "O": -2.0, "Ta": 5.41, "Te": 3.75, "Zr": 5.17}}, "run_times": ["r²SCAN+rVV10 relaxation, perturbation theory with a field and Allen–Feldman sums in our DFT code (101 atoms): 701 s on 16 vCPUs (AMD EPYC)."]}